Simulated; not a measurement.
{"formula": "Ru2MnGe", "space_group": "P4/mmm", "property": "magnetocrystalline anisotropy and orbital moments", "method": {"name": "r²SCAN with spin–orbit coupling, in the projected form, by second variation, summed by tetrahedra", "program": "dft", "known_error": "On 20 ferromagnetic metals in our tests, given their measured structures and orders, it had the measured easy direction for 16 and the anisotropy constant within a factor of two for 10, but another order can reverse its sign. r²SCAN has no unique form for spins that can tilt. On 60 random magnets with small cells, in the DFT code but with smearing, older PAW data and coarser k-meshes, the spin–orbit part in its multicollinear form, which we trust less, differed from the projected form's by a median of 21%, and had the other sign for 6. In the projected form, second variation came within 10% of self-consistent runs for 56 of the 58 of those that had both."}, "notes": ["These values belong to the calculated collinear order, which may well not be the real one, and another order would have others.", "The anisotropy field is 2K/M, the magnetic hardness is √(K/μ₀M²), and the bound on the energy product is for a coercivity as large as that field.", "The anisotropy is for 0 K, and includes the dipolar energy. We haven't tested the orbital moments against measurements.", "The remaining notes are on the crystal's structure and ground state.", "r²SCAN can give a metal moments that are too large, or that the real one lacks, and can choose the wrong order."], "caution": "The crystal's structure or ground state is in some doubt; see the notes after the results.", "values": {"anisotropy_constant_MJ_per_m3": 0.44, "anisotropy_energy_meV_per_magnetic_atom": 0.15, "easy_axis": "c", "direction_is_clear_of_the_k_point_error": true, "anisotropy_field_T": 1.6, "magnetic_hardness_parameter": 1.09, "bound_on_the_energy_product_kJ_per_m3": 93, "spin_magnetisation_T": 0.68, "orbital_moments_μB": {"spins along c": {"Ru": 0.027, "Mn": 0.03}, "spins along a": {"Ru": 0.017, "Mn": 0.024}}}, "structure": {"cell": {"a": 4.208, "c": 3.011}, "sites": [["Ru", "2e", 0, 0.5, 0.5], ["Mn", "1a", 0, 0, 0], ["Ge", "1c", 0.5, 0.5, 0]], "relaxed_in": "r²SCAN", "starting_structure": "a calculated one from the Open Quantum Materials Database"}, "ground_state": {"method": "r²SCAN", "program": "dft", "energy_above_hull_meV_per_atom": 49, "magnetic_order": "ferromagnetic", "kind_of_order_is_decided_in_this_method": false}, "notes_on_the_results": {"notes": ["Spin–orbit coupling is added to the collinear state by second variation. In r²SCAN the spin moments within atomic spheres are Ru −0.13, Mn 3.38 μB.", "The easy axis is c. Spins at right angles to it, along a, cost 0.148 meV per magnetic atom more, so K = 0.44 MJ/m³, to within about 0.06 from the k-points and how they are summed.", "In meV per magnetic atom, the energy along a less that along c is made of +0.107 from spin–orbit coupling in second variation with smearing, −0.001 from removing the smearing and +0.042 from the dipolar fields between the atoms (without a sample's shape). Half the change in each element's spin–orbit energy is Ru +0.123, Mn −0.040, Ge +0.016. That splits what two elements cause together equally between them, and would add up to the first part if second order were exact.", "Orbital moments are means over a site's atoms, projected on orthogonalised (Löwdin) atomic orbitals, in second variation, and positive where parallel to the atom's spin.", "The dipolar part is summed over the spin density of the run without spin–orbit coupling. It leaves out each atom's field on itself, taking an atom to be all the points that lie nearest to it. With touching spheres as the atoms, it would be +0.040 meV per magnetic atom, in place of +0.042.", "In its projected form, r²SCAN sees the spin density only along the direction that is being tested, so a tilt of the spins away from that direction has no exchange field.", "The finest k-mesh has 5,488 points. The directions' energies are summed on it by tetrahedra, which have no smearing but converge more slowly with the k-mesh. The density, the spin and orbital moments and the elements' shares have a Gaussian smearing of 0.1 eV. The PAW data and the cutoff, of 528 eV, are the defaults of the DFT code.", "The remaining notes are on the crystal's structure and ground state.", "The crystal lies 49 meV per atom above another structure of this formula, one from the Materials Project in space group Fm-3m.", "The magnetic order is undecided, since the lowest states are too close to rank with confidence."]}, "run_times": {"this_property": ["r²SCAN single point (4 atoms, 686 k-points, spin-polarised): 20 s on 4 vCPUs (Intel Xeon).", "NumPy and SciPy, dipolar sum over the spin density: 2 s on 4 vCPUs (Intel Xeon).", "r²SCAN single point with force-theorem magnetic anisotropy, continued from the converged state (4 atoms, 686 k-points, 5,488-point k-mesh for the non-self-consistent bands, spin-polarised): 2.6 min on 4 vCPUs (Intel Xeon).", "Together these used 12 vCPU-minutes."]}}